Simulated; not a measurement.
{"formula": "Mg2AlTaN4", "space_group": "Pmn2_1", "property": "band gap", "method": {"name": "HSE06, without phonons or spin–orbit coupling, but for the values that name the coupling", "program": "dft"}, "notes": ["HSE06's band edges were sought on its k-mesh, at points where the ground state's bands lie at or near their edges, and where its own levels pointed to a narrower gap. So a place that symmetry doesn't fix is usually taken from those bands, and is only rough.", "The change that spin–orbit coupling makes to the gap is from HSE06 made self-consistent with it.", "Coordinates of k are in the reciprocal axes of the conventional cell."], "structure": {"cell": {"a": 6.572, "b": 5.822, "c": 5.156}, "sites": [["Mg", "4b", 0.2498, 0.1669, 0], ["Al", "2a", 0, 0.3327, 0.4915], ["Ta", "2a", 0, 0.6586, 0.9934], ["N", "2a", 0, 0.3492, 0.1252], ["N", "2a", 0, 0.6388, 0.6194], ["N", "4b", 0.2466, 0.1827, 0.589]], "relaxed_in": "r²SCAN", "starting_structure": "a calculated one from the Alexandria database"}, "values": {"band_gap_eV": 4.67, "gap_type": "indirect", "valence_top_at": "near k = (0, 0, 0.43)", "conduction_bottom_at": "near k = (0, 0.28, 0)", "least_direct_gap_eV": 4.85, "least_direct_gap_at": "near k = (0, 0.33, 0)", "band_gap_with_spin_orbit_eV": 4.59, "least_direct_gap_with_spin_orbit_eV": 4.77}, "ground_state": {"method": "r²SCAN", "program": "dft", "energy_above_hull_meV_per_atom": 54, "band_gap_eV": 3.94, "band_gap_with_spin_orbit_eV": 3.87, "magnetic_order": "none"}, "notes_on_the_results": {"on_the_method": {"known_error": "In our tests on crystals other than halides to which it gave 4 to 6 eV, HSE06 missed 14 measured band gaps by 0.4 eV on average, nearly always too narrow, and 28 edges of absorption by as much, either way."}}, "run_times": {"this_property": ["HSE06 single point with band energies, 2 runs (16 atoms): 19 s (24 k-points, bands at 2 k-points) and 33 s (36 k-points, bands at 9 k-points) on 16 vCPUs (AMD EPYC).", "HSE06+SOC single point with band energies (16 atoms, 24 k-points, bands at 2 k-points): 1.8 min on 16 vCPUs (AMD EPYC).", "Together these used 43 vCPU-minutes."]}}